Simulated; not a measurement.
{"formula": "TiPtSn", "space_group": "F-43m", "property": "band gap's change with temperature", "method": {"name": "the non-adiabatic theory of Allen, Heine and Cardona, with r²SCAN's electrons and harmonic phonons from displaced atoms in a supercell, and a learned potential's thermal expansion", "program": "VASP 6.6.1, with our DFT code for the Born charges, the electronic permittivity and the expansion's effect on the gap; UPET 0.3.1 for the learned potentials; phonopy 4.13.0 to test the phonons; and our own scripts for the force constants, the longest polar waves, Fröhlich's estimate and the expansion", "known_error": "In our tests on tetrahedral group IV, III–V and II–VI semiconductors, 12 slopes near 300 K were typically 12% off measurement, mostly too gentle, and 15 zero-point shifts 40% off (most against the values in Miglio et al., arXiv:2011.12765), mostly too large in size, but other crystals may err far more: in LiH the method missed nearly all of the gap's measured fall from 0 to 300 K."}, "notes": ["Each shift, and each change of the cell, is from the static crystal, whose atoms are at rest. A band edge's shift is positive upward in energy. The edges' wave vectors are the ground state's, and a real or warm crystal may order its valleys otherwise. Excitons, spin–orbit coupling and the phonons' anharmonicity are left out.", "The thermal expansion is by the quasi-harmonic approximation to first order, in the learned potential PET-OMAD, on a structure that the potential relaxed and DFT didn't. Its strains are put on the cell that is given, and DFT gives their effect on the gap.", "Such potentials' expansions are typically 10 to 20% off measurement, and sometimes far more.", "The phonons were calculated in one supercell, of 48 atoms and with one wave vector for its electrons, and interpolated to a mesh of 28×28×28, with a correction for longer polar waves.", "With Pt, spin–orbit coupling can change an edge and its shift.", "The real gap of some compounds of divalent Sn widens with warming. If this is such a crystal, even the slope's sign may be wrong. After our tests, and with our DFT code, this method gave PbTe +0.03 meV/K in all and −0.08 at a fixed lattice, against a measured +0.3 to +0.5 (quoted in arXiv:1809.02643).", "Fröhlich's binding, αħω, is what the field of the polar phonons alone would give a carrier at its band edge, and is only for comparison. Its mass is the square of the mean of √m over directions and over the edge's bands, a polar phonon's energy from the edge.", "The gap at 300 K is the ground state's gap without spin–orbit coupling plus the shift, so it has that gap's error.", "The remaining notes are on the crystal's structure and ground state.", "In an intermetallic compound, boride, carbide or silicide of a transition metal, the gap in r²SCAN can be too wide as well as too narrow.", "With spin–orbit coupling a gap in r²SCAN is usually too narrow, so it needn't be nearer the real one than the gap without."], "structure": {"cell": {"a": 6.188}, "sites": [["Ti", "4a", 0, 0, 0], ["Pt", "4c", 0.25, 0.25, 0.25], ["Sn", "4b", 0.5, 0.5, 0.5]], "relaxed_in": "r²SCAN", "starting_structure": "a measured one from the Crystallography Open Database"}, "values": {"slope_at_300_K_meV_per_K": -0.2, "zero_point_shift_meV": -32, "shift_at_300_K_meV": -73, "change_from_0_to_300_K_meV": -41, "band_gap_at_300_K_in_r²SCAN_eV": 0.91, "by_vibrations_at_a_fixed_lattice": {"slope_at_300_K_meV_per_K": -0.17, "zero_point_shift_meV": -29, "shift_at_300_K_meV": -65}, "by_thermal_expansion": {"slope_at_300_K_meV_per_K": -0.02, "zero_point_shift_meV": -3, "shift_at_300_K_meV": -8}, "valence_edge_at_a_fixed_lattice": {"at": "Γ", "slope_at_300_K_meV_per_K": 0.09, "zero_point_shift_meV": 17, "shift_at_300_K_meV": 34}, "conduction_edge_at_a_fixed_lattice": {"at": "X", "slope_at_300_K_meV_per_K": -0.08, "zero_point_shift_meV": -12, "shift_at_300_K_meV": -31}, "frohlich_coupling": {"hole": 0.33, "electron": 0.23}, "frohlich_binding_meV": {"hole": 10, "electron": 7}, "frohlich_mass_m_e": {"hole": 1.4, "electron": 0.69}, "mean_electronic_permittivity": 18.2, "mean_static_permittivity": 23.9, "mean_polar_phonon_meV": 29, "mean_phonon_meV": 21, "rms_displacement_along_one_axis_pm": {"Ti": {"0 K": 4.1, "300 K": 6.6}, "Sn": {"0 K": 3.3, "300 K": 6.7}, "Pt": {"0 K": 2.9, "300 K": 6.5}}, "volume_change_in_a_learned_potential_percent": {"0 K": 0.32, "300 K": 0.8}}, "ground_state": {"method": "r²SCAN", "program": "our DFT code", "energy_above_hull_meV_per_atom": 0, "band_gap_eV": 0.98, "band_gap_with_spin_orbit_eV": 0.87, "magnetic_order": "none"}, "notes_on_the_results": {"notes": ["A second learned potential, PET-MAD, gives its own expansion, likewise of a structure that it relaxed, which moves the gap by −4 meV at 0 K and −9 meV at 300 K, with a slope of −0.028 meV/K.", "Halving that mesh moves the shifts at 0 and 300 K by 1 and 1 meV, and the slope by 0.01 meV/K.", "In VASP's runs for the vibrations, the gap between the wave vectors of the ground state's edges is 0.99 eV before any shift."]}, "run_times": {"this_property": ["Our DFT code, r²SCAN single point, 8 runs (3 atoms): from 3 s to 6 s (both of those: 9×9×9 k-mesh) on 4 vCPUs, summing to 39 s.", "Our DFT code, r²SCAN DFPT permittivity and Born charges with their ground state (3 atoms, 6×6×6 k-mesh, further k-points of its own for the field's response): 33 s on 4 vCPUs (AMD EPYC 7R43).", "The learned potential PET-OMAD, relaxation, and quasi-harmonic phonons in supercells (3-atom unit cell): 25 s on 4 vCPUs (AMD EPYC).", "Our DFT code, r²SCAN single point with band energies, 7 runs (3 atoms, bands at 34 k-points): from 4 s (7×7×7 k-mesh) to 6 s (6×6×6 k-mesh) on 4 vCPUs (AMD EPYC), summing to 35 s.", "The learned potential PET-MAD, relaxation, and quasi-harmonic phonons in supercells (3-atom unit cell): 37 s on 4 vCPUs (AMD EPYC)."]}}